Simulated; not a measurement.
{"formula": "CaSn4Te5", "space_group": "I4/mmm", "property": "band gap under pressure", "method": {"name": "r²SCAN+rVV10, from cells of slightly less and more volume with the shape and atoms relaxed, at 0 K", "program": "dft", "known_error": "In our tests of r²SCAN on nine mostly stiff crystals without moments, the gap's dE/d ln V was on average 1.0 eV from the measured one and its dE/dP 7 meV per GPa, though a soft crystal's error per GPa can be many times that."}, "notes": ["The remaining notes are on the crystal's structure and ground state.", "The ground state's two gaps alone don't show whether spin–orbit coupling has inverted the bands.", "With spin–orbit coupling a gap in r²SCAN+rVV10 is usually too narrow, unless the bands are inverted, so it needn't be nearer the real one than the gap without."], "caution": "Some of these results are doubtful; see the notes after them.", "structure": {"cell": {"a": 4.479, "c": 31.822}, "sites": [["Ca", "2a", 0, 0, 0], ["Sn", "4e", 0, 0, 0.2007], ["Sn", "4e", 0, 0, 0.3997], ["Te", "2b", 0, 0, 0.5], ["Te", "4e", 0, 0, 0.1003], ["Te", "4e", 0, 0, 0.3]], "relaxed_in": "r²SCAN+rVV10", "starting_structure": "a calculated one, made by putting other elements into a structure from the Materials Project or the Crystallography Open Database and relaxing it with the learned potential PET-OMat"}, "values": {"gap_slope_with_pressure_meV_per_GPa": -56.9, "gap_slope_with_log_volume_eV": 2.6, "least_direct_gap_slope_with_log_volume_eV": 2.61, "hydrostatic_bulk_modulus_GPa": 45.6}, "ground_state": {"method": "r²SCAN+rVV10", "program": "dft", "energy_above_hull_meV_per_atom": 10, "band_gap_eV": 0.37, "band_gap_with_spin_orbit_eV": 0.17, "magnetic_order": "none"}, "notes_on_the_results": {"notes": ["With 1% less and more volume (steps of 0.01 in ln V), and the shape and atoms relaxed, the pressure changes by +0.47 and −0.45 GPa, which is a bulk modulus of 45.6 GPa. Each 1% of volume changes a by 0.33% and c by 0.34%.", "The r²SCAN+rVV10 gap changes by −26 meV when squeezed and by +26 meV when stretched, so dE/d ln V is 2.60 eV and dE/dP is −56.9 meV per GPa.", "The gap stays direct, so the least direct gap has nearly the same slope.", "Spin–orbit coupling more than halves the gap in r²SCAN+rVV10, so these values, which leave it out, may be far off.", "The remaining notes are on the crystal's structure and ground state.", "In r²SCAN+rVV10, a gap as narrow as this crystal's is often half the real one, or less."]}, "run_times": {"this_property": ["r²SCAN+rVV10 relaxation in a fixed cell, 5 runs (10 atoms, 144 k-points): from 8 s (1 step) to 22 s (4 steps) on 16 vCPUs (AMD EPYC), summing to 66 s.", "r²SCAN+rVV10 single point with band energies, 2 runs (10 atoms, 81 k-points, bands at 37 k-points): 19 s each on 4 vCPUs (AMD EPYC).", "r²SCAN+rVV10 single point with band energies (10 atoms, 81 k-points, bands at 37 k-points): 10 s on 16 vCPUs (AMD EPYC).", "Together these used 23 vCPU-minutes."]}}